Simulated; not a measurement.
{"formula": "LiN3", "space_group": "R-3m", "property": "relaxed structure and ground state", "method": {"name": "revPBE", "program": "dft", "in_general": "The crystal is relaxed with density functional theory in a plane-wave PAW code, using revPBE, a GGA functional, with spin. DFT starts from a learned potential's guess (PET-MAD or PET-OMat) where that lies near the starting structure, and from the starting structure too where the guess goes far. A few collinear magnetic orders are tried wherever a moment survives, and the relaxation keeps the starting symmetry unless such an order lowers it. All this is at 0 K, for perfectly ordered crystals, without zero-point energy, spin–orbit coupling, a Hubbard U or long-range dispersion forces."}, "structure": {"cell": {"a": 3.426, "c": 14.533}, "sites": [["Li", "3a", 0, 0, 0], ["N", "3b", 0, 0, 0.5], ["N", "6c", 0, 0, 0.4185]], "relaxed_in": "revPBE", "starting_structure": "a calculated one from the Materials Project", "before_relaxation": {"space_group": "C2/m", "cell": {"a": 5.503, "b": 3.269, "c": 4.84, "beta": 104.78}, "sites": [["Li", "2a", 0, 0, 0], ["N", "2d", 0, 0.5, 0.5], ["N", "4i", 0.3846, 0, 0.2592]]}}, "values": {"volume_Å3_per_atom": 12.31, "density_g_per_cm3": 1.65, "formation_energy_eV_per_atom": 0.013, "band_gap_eV": 3.93, "least_direct_gap_eV": 4.4, "magnetic_order": "none"}, "notes_on_the_results": {"notes": ["Relaxed LiN₃: space group R-3m, 4 atoms in the primitive cell, 12.31 Å³ per atom, 1.65 g/cm³", "The crystal began in space group C2/m with 4 atoms in the primitive cell, and ended within 0.03 Å of this higher symmetry.", "Neighbours: Li has 6 N at 2.33 Å [LiN₆ octahedron, angles 86 to 94°]. N1 has 2 N at 1.18 Å (180° apart). N2 has 1 N at 1.18 Å and 3 Li at 2.33 Å. The shortest Li–Li distance is 3.43 Å.", "Formation energy: 0.013 eV per atom, from bcc Li (space group Im-3m) and N₂ molecules.", "Magnetism: no moments survive from a start with parallel spins.", "Band gap (revPBE): 3.93 eV, indirect, from the zone-boundary point k = (0, 0, 1.5) to a point near k = (0.47, 0, 0.77). The least direct gap is 4.40 eV, at a point near k = (0, 0.44, 1.5). Here k is in the reciprocal axes of the conventional cell."]}, "run_times": {"this_calculation": ["revPBE single point (4 atoms, 196 k-points, spin-polarised): 3 s on 4 vCPUs (AMD EPYC).", "revPBE relaxation, 3 runs (4 atoms): from 4 s (196 k-points, 5 steps) to 5 s (768 k-points, 2 steps) on 4 vCPUs (AMD EPYC), summing to 14 s.", "revPBE single point with band energies, 3 runs (4 atoms, 196 k-points): from 4 s (bands at 297 k-points) to 5 s (bands at 100 k-points) on 4 vCPUs (AMD EPYC), summing to 13 s.", "Together these used 2.0 vCPU-minutes."]}}